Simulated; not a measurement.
{"step": "HCOOH* + O* → HCOO* + OH*", "face": "Ru(0001)", "about": "Part of a network of reactions for the thermal atomic layer deposition of Ru on itself. The slab was cut from the crystal at rev-vdW-DF2's lattice (a = 2.711, c = 4.276 Å), and is 6.4 Å thick, with its lowest 50% of atoms held. In rev-vdW-DF2's tests of this slab with Cl, CO and an adatom, a finer k-mesh than the energies' moved an energy of adsorption by up to 0.01 eV (0.5%), a wider cell (where the site was the same) by 0.01 eV (0.6%), and more held layers by 0.07 eV (3.3%), where the percentages are of those energies' mean size.", "method": "Plane-wave PAW DFT in our DFT code. rev-vdW-DF2 made the structures and vibrations, from starts that learned potentials proposed, and r²SCAN+rVV10, optB88-vdW and RPBE are single points on those structures. optB88-vdW is close kin to rev-vdW-DF2, so their agreement shows little, and RPBE has no dispersion, so it binds large fragments too weakly. A star marks what is adsorbed. Each fragment is alone in its cell on a clean face, where a film that grows is crowded and rough. Energies are electronic, with no zero-point energy unless they say so. The slab is Ru64, with its lowest 32 atoms held, in a cell of 1.02 nm² by 25 Å, with a dipole correction. Its k-mesh is 2×2 shifted for structures and 3×3 shifted for energies, which are extrapolated from a Gaussian smearing of 0.2 eV. Each energy had a search for lower electronic states. rev-vdW-DF2's also tested for a magnet, and the other methods have spin only where it found one. Wavenumbers are with the slab held still, so by the reduced mass the stretch of a bond to one of its atoms is too low, by up to about half where that atom is much the lighter. Reactants and products are each at their lowest found, and apart, from runs that aren't among those timed here. Atoms count as bonded within 1.22 times the sum of their covalent radii plus 0.1 Å, and hollows of different stacking aren't told apart.", "search": "The learned potential PET-MAD began 18 scans and 40 guesses with the bonds half made, and refined the lowest, which it also tried at 24 other places. Another learned potential climbed from 32 copies of the lowest tops. DFT tried 3 of the lowest paths, and a lower one may exist. Moves between sites and conformers are taken to be faster than the step. One calculator jumped between all these structures, which is the likely cause of any warning on its trajectory's energy.", "known_errors": ["Against 15 barriers of small molecules on Ru, Rh, Ir and NiAl, derived from measurements (three are those of functionals that match molecular beams, one of them RPBE), the mean absolute error was 0.41 eV (46% of the mean size) in rev-vdW-DF2, 0.50 (55%) in r²SCAN+rVV10, 0.35 (39%) in optB88-vdW and 0.16 (18%) in RPBE. On average rev-vdW-DF2 put the 7 from the gas 0.56 eV (77%) too low, the 5 splittings on the surface 0.29 eV (31%) too low and the 3 recombinations 0.28 eV (22%) too high. In rev-vdW-DF2, 29 differences between them of over 0.2 eV (0.87 on average) were 58% off, and 86% had the right sign. So rev-vdW-DF2 missed our pass mark (0.2 eV and 25%, with differences under 50% off and 85% right in sign). RPBE met it. Trends between faces are barely tested. No measured case had a halogen, a precursor or a large ligand, or was on Mo or a silicide.", "A random 162 steps were searched again on PET-MAD alone, about three times as hard and from another seed. In rev-vdW-DF2 its top was over 0.1 eV lower (about 14% of a typical barrier) in 24, and that much higher in 11. Only 10 of the lower ones were converged saddles that lead to the products, and those were at most 0.5 eV lower.", "As a test of the program alone, VASP made r²SCAN+rVV10 single points on the same structures for 1099 steps of smaller fragments without spin. Its barriers differed from our DFT code's by a mean 0.004 eV (0.6% of their mean size), and by at most 0.03."], "outcome": "The top is a saddle that was converged on DFT's forces, with a negative curvature along its mode. DFT relaxations from its two sides gave the structures before and after it. Those could stop at 0.05 eV/Å, so either may be a shelf and no true minimum.", "top_above_the_reactants_eV": {"r²SCAN+rVV10": 0.54, "optB88-vdW": 0.44, "RPBE": 0.45}, "reaction_energy_eV": {"rev-vdW-DF2": -0.34, "r²SCAN+rVV10": -0.42, "optB88-vdW": -0.36, "RPBE": -0.19, "range": "0.23 eV, 70% of their mean size (0.08 eV without RPBE)", "signs": "agree"}, "rates": {"about": "By transition-state theory, at kT/h over the highest in free energy of the top and the two sides, with no tunnelling, diffusion or count of equivalent paths. Where two fragments meet, a constant is per site, and is to be multiplied by both coverages. The adsorbate's atoms vibrate harmonically on a rigid slab, with imaginary modes and those under 50 cm⁻¹ raised to that, which understates the entropy of what is loosely bound.", "°C": [200, 300, 400], "forward": {"rev-vdW-DF2_zero_point_change_to_the_top_eV": -0.13, "rev-vdW-DF2_prefactor_over_the_top_at_300_°C_per_s": "7.8e+12", "log10_rate_constant_per_s": {"rev-vdW-DF2": [9.3, 9.9, 10.4], "r²SCAN+rVV10": [8.5, 9.3, 9.9], "optB88-vdW": [9.4, 10.1, 10.6], "RPBE": [9.4, 10.0, 10.5], "range": [0.9, 0.8, 0.7], "range_without_RPBE": [0.9, 0.8, 0.7]}}, "backward": {"rev-vdW-DF2_zero_point_change_to_the_top_eV": -0.12, "rev-vdW-DF2_prefactor_over_the_top_at_300_°C_per_s": "1.5e+13", "log10_rate_constant_per_s": {"rev-vdW-DF2": [5.9, 7.2, 8.1], "r²SCAN+rVV10": [4.2, 5.8, 6.9], "optB88-vdW": [5.8, 7.1, 8.0], "RPBE": [7.6, 8.6, 9.3], "range": [3.4, 2.8, 2.4], "range_without_RPBE": [1.7, 1.4, 1.2]}}}, "in_rev-vdW-DF2": {"apart": {"HCOOH*": "O to 1 Ru", "O*": "O to 3 Ru", "OH*": "O to 3 Ru", "HCOO*": "O to 1 Ru (×2)"}, "along_the_path": {"before": {"eV_against_the_top_on_the_structures_mesh": -0.09, "parting_O4–H5_Å": 1.01, "forming_H5–O6_Å": 1.8, "bonded": "O to 1 Ru; O to 3 Ru"}, "top": {"eV_against_the_top_on_the_structures_mesh": 0.0, "parting_O4–H5_Å": 1.23, "forming_H5–O6_Å": 1.2, "bonded": "O to 1 Ru; O to 3 Ru"}, "after": {"eV_against_the_top_on_the_structures_mesh": -0.86, "parting_O4–H5_Å": 3.12, "forming_H5–O6_Å": 0.97, "bonded": "O to 1 Ru (×2); O to 3 Ru"}}, "at_the_top": {"bonds_to_the_slab_Å": {"O1–Ru(s)": [2.11], "O6–Ru(s)": [2.08, 2.1, 2.21]}, "own_bonds_Å": {"O1–C2": 1.26, "C2–H3": 1.11, "C2–O4": 1.27, "O4–H5": 1.23, "H5–O6": 1.2}, "bader_charge_e": -1.02, "bader_charges_e": {"O1": -1.15, "C2": 1.6, "H3": 0.07, "O4": -1.16, "H5": 0.63, "O6": -1.01}, "work_function_eV": {"clean": 5.3, "with_it": 5.12}, "d_band_centre_of_the_bonded_atoms_when_clean_eV": -1.46, "largest_move_of_a_slab_atom_Å": 0.07, "wavenumbers_cm-1": "793i 47 85 103 177 237 279 282 406 635 689 971 1154 1266 1323 1380 1616 2927", "structure_Å": "O1 0.00 0.00 2.16; C2 0.59 -0.52 3.15; H3 0.26 -0.13 4.14; O4 1.49 -1.40 3.22; H5 1.97 -2.12 2.33; O6 2.44 -2.83 1.50; Ru(s) -0.18 0.13 0.06; Ru(s) 2.50 -4.50 0.04; Ru(s) 1.17 -2.24 -0.04; Ru(s) 3.81 -2.19 0.04"}}, "run_times": ["a search for a fragment's poses with the learned potential PET-MAD (69 atoms): 489 s on 16 vCPUs (AMD EPYC).", "a search for a step's saddles with the learned potential PET-MAD (70 atoms): 1,297 s on 16 vCPUs (AMD EPYC).", "rev-vdW-DF2 search for a saddle and its ends in our DFT code, with the learned potential PET-MAD choosing the steps, 2 runs (70 atoms): 214 to 767 s each on 16 vCPUs (AMD EPYC).", "rev-vdW-DF2 relaxation of a slab in our DFT code (64 atoms): 29 s on 16 vCPUs (AMD EPYC).", "rev-vdW-DF2 single point on a slab in our DFT code, with a search for lower electronic states, 3 runs (64 to 70 atoms): 18 to 435 s each on 16 vCPUs (AMD EPYC).", "r²SCAN+rVV10 single point on a slab in our DFT code, with a search for lower electronic states, 2 runs (64 to 70 atoms): 115 to 235 s each on 16 vCPUs (AMD EPYC).", "optB88-vdW single point on a slab in our DFT code, with a search for lower electronic states, 2 runs (64 to 70 atoms): 35 to 64 s each on 16 vCPUs (AMD EPYC).", "RPBE single point on a slab in our DFT code, with a search for lower electronic states, 2 runs (64 to 70 atoms): 31 to 53 s each on 16 vCPUs (AMD EPYC).", "searches for saddles and their ends with a learned potential, and not DFT (70 atoms): 7 s on one shared H100.", "rev-vdW-DF2 force constants of an adsorbate by finite differences in our DFT code (70 atoms): 636 s on 16 vCPUs (AMD EPYC)."]}